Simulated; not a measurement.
{"formula": "CaTiF6", "space_group": "R-3", "property": "Bader charges", "method": {"name": "r²SCAN, with Bader's analysis of the density", "program": "our DFT code", "known_error": "In our tests on over 100 crystals, our DFT code's and VASP's mean charges of an element differed by 0.01 e in the median, and by about 0.3 e at most, in perchlorates, where our DFT code's match a calculation with all the electrons."}, "notes": ["A Bader charge is not an oxidation state: in a salt it's usually smaller, and in an alloy it also counts how the atoms share the space.", "Our own script averages the atoms' charges, and gives any maximum of the density on a bond between two like atoms of a non-metal or metalloid to those atoms.", "The remaining notes are on the crystal's structure and ground state.", "The gap of a halide in r²SCAN is typically 25 to 35% too narrow, by our tests."], "caution": "The crystal's structure or ground state is in some doubt; see the notes after the results.", "structure": {"cell": {"a": 5.607, "c": 14.316}, "sites": [["Ca", "3a", 0, 0, 0], ["Ti", "3b", 0, 0, 0.5], ["F", "18f", 0.102, 0.3665, 0.0912]], "relaxed_in": "r²SCAN", "starting_structure": "a calculated one from the Open Quantum Materials Database"}, "values": {"mean_charges_e": {"Ca": 1.73, "Ti": 2.57, "F": -0.72}, "mean_basin_volumes_Å3": {"Ca": 12.0, "Ti": 6.5, "F": 16.9}}, "ground_state": {"method": "r²SCAN", "program": "our DFT code", "energy_above_hull_meV_per_atom": 0, "magnetic_order": "none"}, "notes_on_the_results": {"notes": ["The basins leave out 8% of the cell, where the density is under 0.001 electrons per bohr³.", "The remaining notes are on the crystal's structure and ground state.", "The crystal's relaxation moved far from the starting structure."]}, "run_times": {"this_property": ["Our DFT code, r²SCAN single point with Bader charges (8 atoms, 7×7×7 k-mesh): 15 s on 4 vCPUs (Intel Xeon)."]}}